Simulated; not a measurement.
{"formula": "Cs3Pr2PmS6", "space_group": "C2/m", "property": "point defect", "of": {"defect": "Mn on Pm's site"}, "method": {"name": "HSE06 supercell at one k-point, with the atoms held where r²SCAN+rVV10 left them after a search in PBEsol, and corrected for its size", "program": "VASP 6.6.1, with our DFT code for the band gap and the permittivities, and pydefect 0.10.1 for the correction", "known_error": "Twelve levels of V to Ni in five semiconductors, none an oxide or halide, lay 0.2 eV too near the valence band on average and up to 0.75."}, "notes": ["Charges from +4 to −2 were calculated, in a supercell of 48 atoms whose images lie 11.9 Å apart. There, at one mean-value k-point, away from Γ, VASP relaxed 42 defect structures with PBEsol, and then, with r²SCAN+rVV10, the best at each charge that the defect held. A relaxation stops, often at its first step in the second functional, once it is predicted to gain under 4 meV more in the first or 8 meV in the second, and that gain is counted. One that runs out of steps may have up to 50 meV left. The size correction (after Kumagai and Oba) uses a static permittivity of 8.7 to 14.4 by axis.", "Where Mn has a partly filled d or f shell, its levels are less sure, since its structures and spins come from semilocal functionals, and a hybrid too can misplace such a shell.", "Only the nearest neighbours are listed, so longer bonds may be left out.", "The remaining notes are on the crystal's structure and ground state.", "Pr and Pm are calculated as trivalent, with their 4f electrons held in the core, so those moments and levels are left out. Their PAW files are pslibrary's, regenerated with an added f projector that was set by agreement with VASP.", "The gap in r²SCAN+rVV10 is usually too narrow, but the 4f levels that are left out, above all Pr's and Tb's, can really lie inside a wide gap, and make the real one narrower still."], "caution": "Some of these results are doubtful; see the notes after them.", "structure": {"cell": {"a": 7.309, "b": 12.66, "c": 8.42, "beta": 106.81}, "sites": [["Cs", "2a", 0, 0, 0], ["Cs", "4g", 0, 0.3327, 0], ["Pr", "4h", 0, 0.1667, 0.5], ["Pm", "2d", 0, 0.5, 0.5], ["S", "4i", 0.2336, 0, 0.6893], ["S", "8j", 0.2278, 0.3352, 0.6891]], "relaxed_in": "r²SCAN+rVV10", "starting_structure": "a calculated one from the Alexandria database"}, "values": {"host_band_gap_eV": 3.0, "stable_charges": [3, 1, 0, -1], "transition_levels": [{"charges": "+3/+1", "above_valence_band_eV": 0.45, "below_conduction_band_eV": 2.55}, {"charges": "+1/0", "above_valence_band_eV": 0.66, "below_conduction_band_eV": 2.34}, {"charges": "0/-1", "above_valence_band_eV": 0.99, "below_conduction_band_eV": 2.01}]}, "ground_state": {"method": "r²SCAN+rVV10", "program": "our DFT code", "energy_above_hull_meV_per_atom": 3, "magnetic_order_without_4f_moments": "none"}, "notes_on_the_results": {"notes": ["VASP then ran HSE06 on six of the defect's structures and on the perfect cell, with the atoms held. Those are the states that were stable in r²SCAN or might become so, with any other spin that lay lowest in PBEsol but that neither of the two could hold, and the hybrid hasn't tested any other charge. The valence-band top is the perfect cell's highest level, moved by r²SCAN's step from its k-point to the true top, and the gap of 3.0 eV is HSE06's by our DFT code. The 4f electrons of Pr and Pm are held in the core, so any band edge, level or trapping that they would bring is left out.", "As the Fermi level rises through the gap, the defect's charge goes from +3 to +1, then 0, then −1. (+3/+1) lies 0.45 eV above the valence-band top and 2.55 eV below the conduction-band bottom. It takes more than one electron at once (negative U), and there the charge +2 lies 0.38 eV higher. (+1/0) lies 0.66 eV above the valence-band top and 2.34 eV below the conduction-band bottom. (0/−1) lies 0.99 eV above the valence-band top and 2.01 eV below the conduction-band bottom.", "Counting from the valence-band top, the study from r²SCAN+rVV10's energies, in the same gap, has (+3/+1) at 0.31 eV; (+1/0) at 1.06 eV; (0/−1) at 1.36 eV.", "At a charge of +3, with three unpaired electrons and 87% of the atoms' spin on one Mn, it has 6 S at 2.29 to 2.52 Å, where Pm had 6 S at 2.85 Å, and lies 0.4 Å off the site, and 2 S atoms have moved 0.9 to 1.0 Å towards the defect's site, and two S have formed a bond of 2.10 Å. At a charge of +1, with three unpaired electrons and 85% of the atoms' spin on one Mn, it has 6 S at 2.47 to 2.50 Å, where Pm had 6 S at 2.85 Å. At a charge of 0, with four unpaired electrons and 92% of the atoms' spin on one Mn, it has 6 S at 2.48 to 2.96 Å, where Pm had 6 S at 2.85 Å. At a charge of −1, with five unpaired electrons and 98% of the atoms' spin on one Mn, it has 6 S at 2.76 to 2.79 Å, where Pm had 6 S at 2.85 Å.", "In HSE06 some of the charge is in a band at a charge of −2, so that state is left out.", "HSE06 often makes so wide a gap too narrow, by a few tenths of an eV or, in the widest, by over 2 eV, so levels may lie further from one edge or both than is given, and one just inside the true gap may be missed."]}, "run_times": {"this_property": ["Our DFT code, r²SCAN single point, 2 runs (12 atoms): 15 s (30 k-points) and 28 s (100 k-points) on 4 vCPUs (Intel Xeon).", "Our DFT code, r²SCAN single point with band energies, 2 runs (12 atoms, 30 k-points): 12 s (bands at 77 k-points) and 14 s (bands at 51 k-points) on 16 vCPUs (Intel Xeon).", "Our DFT code, r²SCAN single point with band energies, 2 runs (12 atoms): 18 s (48 k-points, bands at 4 k-points) and 29 s (30 k-points, bands at 36 k-points) on 4 vCPUs (Intel Xeon).", "Our DFT code, HSE06 single point with band energies (12 atoms, 30 k-points, bands at 5 k-points): 2.4 min on 16 vCPUs (AMD EPYC).", "Our DFT code, r²SCAN DFPT Γ-point phonons, permittivity and Born charges with their ground state (12 atoms, 45 k-points, 288-point k-mesh for the field's response in a reduced basis, 336-point k-mesh for the sum of the electric susceptibility): 4.1 min on 16 vCPUs (AMD EPYC).", "pydefect, finite-size charge corrections, 50 runs: 1 to 3 s each on 4 vCPUs (AMD EPYC), summing to 1.7 min.", "Its runs, timed or not, include those on the perfect crystal, and the semilocal search for the defect's structures."]}}